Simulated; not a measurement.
{"material": "amorphous Zr₀.₉Er₀.₁O₁.₉₅ on 4H-SiC", "family": "amorphous insulators on GaN and silicon carbide", "design": {"channel": "4H-SiC", "host": "Zr", "guest": "Er", "share": 0.1, "nitrogen": 0}, "what": "one periodic stack of amorphous Zr₀.₉Er₀.₁O₁.₉₅ and 4H-SiC(0001), with two interfaces", "formula": "Er4Zr31C120H24O80Si120", "method": "Quenched from the melt with the learned potential PET-MAD, and partly relaxed in r²SCAN (our DFT code) with the channel's inner planes held. The barriers use this stack's line-up, HSE06 edges for the channel, and dielectric-dependent PBE0 edges for the vibrating glass. The channel is two mirrored halves, whose backs are capped with hydrogen and face each other across a gap.", "check_against_measurements": {"summary": "Barriers for holes were compared with 18 photoemission values from three groups, mostly of simple oxides on GaN. A change of insulator within one group's values was 0.63 eV off, against 1.03 eV for predicting no change, but among the metal oxides alone it was hardly better than predicting no change. Barriers for electrons failed the same check (1.6 eV off, no better than no change), and oxynitrides, the interface's own dipole and the other properties are unchecked.", "properties": {"barrier for holes": {"bar": "missed, with an error in a change of 0.63 eV, where 0.5 was allowed and predicting no change gives 1.03", "least_change_taken_as_resolved": "0.65 eV"}}, "failed": {"barrier for electrons": "an error in a change of 1.63 eV, against a bar of 0.50 and 1.60 for predicting no change"}}, "known_limit": "Against 12 measured cases on GaN and SiC, ten of this method's conduction edges were within about 0.8 eV, as often high as low. MgO's was about 3 eV too low, and that of an oxide of Al and Ti 1.5 eV too high. So a change in the barrier for electrons between insulators was no better than predicting none. Where our DFT code holds a lanthanide's 4f shell in the core, it uses pslibrary's PAW files with an added f projector. That projector was set by agreement with VASP, so a repeat in VASP isn't wholly independent.", "caveats": ["The learned potential treated Er as Y. DFT has Er with its 4f shell in the core, so the edges leave out any 4f levels.", "By our own rule, a cell is partly crystallised if its cations' strongest Bragg peak is over half a perfect crystal's. Glassy ones have 0.15 to 0.4 of it, and some lie between.", "The hybrid's gaps of these glasses can miss those of real films by about 2 eV either way. Silica's is 9.9 eV against a measured 8.9 (Afanas'ev and Stesmans, 2000), and MgO's barriers on GaN are 2.3 eV for holes and 0.1 for electrons, against a measured 1.2 and 2.8 (Supardan and colleagues, 2019)."], "quench_ps": 13.8, "partly_crystallised": false, "strongest_bragg_peak_of_the_cations": 0.334, "barriers_ev": {"electrons": 0.407, "holes": 2.001}, "r2scan_gap_at_one_k_point_ev": 2.759, "largest_force_left_ev_angstrom": 0.041, "structure_from_learned_potential": {"lattice_angstrom": [[9.228, 5.328, 0.0], [-9.228, 5.328, 0.0], [0.0, 0.0, 44.725]], "sites_fractional": [["Si", 0.001, 0.5027, 0.6129], ["Si", 0.169, 0.8346, 0.6131], ["Si", 0.0017, 0.004, 0.6134], ["Si", 0.1675, 0.3343, 0.6124], ["Si", 0.3333, 0.668, 0.6126], ["Si", 0.3353, 0.1684, 0.6125], ["Si", 0.5007, 0.5023, 0.6132], ["Si", 0.6681, 0.8365, 0.6123], ["Si", 0.5016, 0.002, 0.6137], ["Si", 0.6675, 0.3356, 0.6134], ["Si", 0.8321, 0.6671, 0.6129], ["Si", 0.8339, 0.1688, 0.6131], ["C", 0.1674, 0.6676, 0.5985], ["C", 0.3354, 0.0015, 0.599], ["C", 0.1685, 0.1682, 0.5987], ["C", 0.3345, 0.5017, 0.5991], ["C", 0.5003, 0.8354, 0.5991], ["C", 0.5022, 0.3366, 0.599], ["C", 0.6667, 0.6681, 0.5988], ["C", 0.8346, 0.003, 0.5988], ["C", 0.667, 0.1686, 0.5997], ["C", 0.8331, 0.5011, 0.5989], ["C", 0.0004, 0.8347, 0.6001], ["C", 0.0003, 0.3349, 0.599], ["Si", 0.1667, 0.6667, 0.5565], ["Si", 0.3338, 0.0001, 0.5567], ["Si", 0.1668, 0.1668, 0.5565], ["Si", 0.3336, 0.5003, 0.5566], ["Si", 0.4998, 0.8338, 0.5566], ["Si", 0.5006, 0.3342, 0.5566], ["Si", 0.6665, 0.6666, 0.5565], ["Si", 0.8337, 0.0007, 0.5566], ["Si", 0.6665, 0.167, 0.5568], ["Si", 0.833, 0.5, 0.5566], ["Si", 1.0, 0.8336, 0.557], ["Si", 0.9998, 0.3334, 0.5566], ["C", 0.1667, 0.5, 0.5425], ["C", 0.3333, 0.8333, 0.5425], ["C", 0.1667, 1.0, 0.5425], ["C", 0.3333, 0.3333, 0.5425], ["C", 0.5, 0.6667, 0.5425], ["C", 0.5, 0.1667, 0.5425], ["C", 0.6667, 0.5, 0.5425], ["C", 0.8333, 0.8333, 0.5425], ["C", 0.6667, 1.0, 0.5425], ["C", 0.8333, 0.3333, 0.5425], ["C", 0.0, 0.6667, 0.5425], ["C", 0.0, 0.1667, 0.5425], ["Si", 0.1667, 0.5, 0.5001], ["Si", 0.3333, 0.8333, 0.5001], ["Si", 0.1667, 1.0, 0.5001], ["Si", 0.3333, 0.3333, 0.5001], ["Si", 0.5, 0.6667, 0.5001], ["Si", 0.5, 0.1667, 0.5001], ["Si", 0.6667, 0.5, 0.5001], ["Si", 0.8333, 0.8333, 0.5001], ["Si", 0.6667, 1.0, 0.5001], ["Si", 0.8333, 0.3333, 0.5001], ["Si", 0.0, 0.6667, 0.5001], ["Si", 0.0, 0.1667, 0.5001], ["C", 0.1667, 0.6667, 0.486], ["C", 0.3333, 0.0, 0.486], ["C", 0.1667, 0.1667, 0.486], ["C", 0.3333, 0.5, 0.486], ["C", 0.5, 0.8333, 0.486], ["C", 0.5, 0.3333, 0.486], ["C", 0.6667, 0.6667, 0.486], ["C", 0.8333, 0.0, 0.486], ["C", 0.6667, 0.1667, 0.486], ["C", 0.8333, 0.5, 0.486], ["C", 0.0, 0.8333, 0.486], ["C", 0.0, 0.3333, 0.486], ["Si", 0.1667, 0.6667, 0.4438], ["Si", 0.3333, 0.0, 0.4438], ["Si", 0.1667, 0.1667, 0.4438], ["Si", 0.3333, 0.5, 0.4438], ["Si", 0.5, 0.8333, 0.4438], ["Si", 0.5, 0.3333, 0.4438], ["Si", 0.6667, 0.6667, 0.4438], ["Si", 0.8333, 0.0, 0.4438], ["Si", 0.6667, 0.1667, 0.4438], ["Si", 0.8333, 0.5, 0.4438], ["Si", 0.0, 0.8333, 0.4438], ["Si", 0.0, 0.3333, 0.4438], ["C", 1.0, 0.5, 0.4299], ["C", 0.1667, 0.8333, 0.4299], ["C", 0.0, 0.0, 0.4299], ["C", 0.1667, 0.3333, 0.4299], ["C", 0.3333, 0.6667, 0.4299], ["C", 0.3333, 0.1667, 0.4299], ["C", 0.5, 0.5, 0.4299], ["C", 0.6667, 0.8333, 0.4299], ["C", 0.5, 1.0, 0.4299], ["C", 0.6667, 0.3333, 0.4299], ["C", 0.8333, 0.6667, 0.4299], ["C", 0.8333, 0.1667, 0.4299], ["Si", 1.0, 0.5, 0.3875], ["Si", 0.1667, 0.8333, 0.3875], ["Si", 0.0, 0.0, 0.3875], ["Si", 0.1667, 0.3333, 0.3875], ["Si", 0.3333, 0.6667, 0.3875], ["Si", 0.3333, 0.1667, 0.3875], ["Si", 0.5, 0.5, 0.3875], ["Si", 0.6667, 0.8333, 0.3875], ["Si", 0.5, 1.0, 0.3875], ["Si", 0.6667, 0.3333, 0.3875], ["Si", 0.8333, 0.6667, 0.3875], ["Si", 0.8333, 0.1667, 0.3875], ["C", 0.1667, 0.6667, 0.3734], ["C", 0.3333, 0.0, 0.3734], ["C", 0.1667, 0.1667, 0.3734], ["C", 0.3333, 0.5, 0.3734], ["C", 0.5, 0.8333, 0.3734], ["C", 0.5, 0.3333, 0.3734], ["C", 0.6667, 0.6667, 0.3734], ["C", 0.8333, 0.0, 0.3734], ["C", 0.6667, 0.1667, 0.3734], ["C", 0.8333, 0.5, 0.3734], ["C", 0.0, 0.8333, 0.3734], ["C", 0.0, 0.3333, 0.3734], ["H", 0.1667, 0.6667, 0.3495], ["H", 0.3333, 0.0, 0.3495], ["H", 0.1667, 0.1667, 0.3495], ["H", 0.3333, 0.5, 0.3495], ["H", 0.5, 0.8333, 0.3495], ["H", 0.5, 0.3333, 0.3495], ["H", 0.6667, 0.6667, 0.3495], ["H", 0.8333, 0.0, 0.3495], ["H", 0.6667, 0.1667, 0.3495], ["H", 0.8333, 0.5, 0.3495], ["H", 0.0, 0.8333, 0.3495], ["H", 0.0, 0.3333, 0.3495], ["Si", 0.0002, 0.5023, 0.9992], ["Si", 0.1714, 0.8371, 0.0015], ["Si", 0.0024, 0.0032, 0.9977], ["Si", 0.1666, 0.3337, 0.9994], ["Si", 0.3333, 0.6684, 0.0003], ["Si", 0.3357, 0.1721, 0.9997], ["Si", 0.5042, 0.506, 0.9999], ["Si", 0.6658, 0.8353, 0.0008], ["Si", 0.5015, 0.0036, 0.0011], ["Si", 0.6679, 0.3366, 0.9985], ["Si", 0.8366, 0.6731, 0.9998], ["Si", 0.8322, 0.1677, 0.9991], ["C", 0.1668, 0.6675, 0.0141], ["C", 0.3358, 0.0047, 0.0146], ["C", 0.1658, 0.1679, 0.0133], ["C", 0.3337, 0.5004, 0.0137], ["C", 0.5, 0.8351, 0.0144], ["C", 0.5032, 0.3384, 0.0135], ["C", 0.6693, 0.6707, 0.0142], ["C", 0.8352, 0.0022, 0.0128], ["C", 0.6688, 0.1708, 0.0141], ["C", 0.834, 0.504, 0.0132], ["C", 0.0026, 0.8383, 0.0136], ["C", 0.0001, 0.3343, 0.0131], ["Si", 0.1664, 0.6664, 0.0563], ["Si", 0.3339, 0.0011, 0.0565], ["Si", 0.1661, 0.1665, 0.0559], ["Si", 0.3332, 0.4995, 0.0561], ["Si", 0.4999, 0.8335, 0.0565], ["Si", 0.5008, 0.3343, 0.0559], ["Si", 0.6671, 0.6671, 0.0564], ["Si", 0.8341, 0.0006, 0.0558], ["Si", 0.6673, 0.1678, 0.0562], ["Si", 0.8332, 0.5006, 0.0558], ["Si", 0.0003, 0.8346, 0.0561], ["Si", 0.9999, 0.3334, 0.0558], ["C", 0.1667, 0.5, 0.0702], ["C", 0.3333, 0.8333, 0.0702], ["C", 0.1667, 1.0, 0.0702], ["C", 0.3333, 0.3333, 0.0702], ["C", 0.5, 0.6667, 0.0702], ["C", 0.5, 0.1667, 0.0702], ["C", 0.6667, 0.5, 0.0702], ["C", 0.8333, 0.8333, 0.0702], ["C", 0.6667, 1.0, 0.0702], ["C", 0.8333, 0.3333, 0.0702], ["C", 0.0, 0.6667, 0.0702], ["C", 0.0, 0.1667, 0.0702], ["Si", 0.1667, 0.5, 0.1126], ["Si", 0.3333, 0.8333, 0.1126], ["Si", 0.1667, 1.0, 0.1126], ["Si", 0.3333, 0.3333, 0.1126], ["Si", 0.5, 0.6667, 0.1126], ["Si", 0.5, 0.1667, 0.1126], ["Si", 0.6667, 0.5, 0.1126], ["Si", 0.8333, 0.8333, 0.1126], ["Si", 0.6667, 1.0, 0.1126], ["Si", 0.8333, 0.3333, 0.1126], ["Si", 0.0, 0.6667, 0.1126], ["Si", 0.0, 0.1667, 0.1126], ["C", 0.1667, 0.6667, 0.1267], ["C", 0.3333, 0.0, 0.1267], ["C", 0.1667, 0.1667, 0.1267], ["C", 0.3333, 0.5, 0.1267], ["C", 0.5, 0.8333, 0.1267], ["C", 0.5, 0.3333, 0.1267], ["C", 0.6667, 0.6667, 0.1267], ["C", 0.8333, 0.0, 0.1267], ["C", 0.6667, 0.1667, 0.1267], ["C", 0.8333, 0.5, 0.1267], ["C", 0.0, 0.8333, 0.1267], ["C", 0.0, 0.3333, 0.1267], ["Si", 0.1667, 0.6667, 0.1689], ["Si", 0.3333, 0.0, 0.1689], ["Si", 0.1667, 0.1667, 0.1689], ["Si", 0.3333, 0.5, 0.1689], ["Si", 0.5, 0.8333, 0.1689], ["Si", 0.5, 0.3333, 0.1689], ["Si", 0.6667, 0.6667, 0.1689], ["Si", 0.8333, 0.0, 0.1689], ["Si", 0.6667, 0.1667, 0.1689], ["Si", 0.8333, 0.5, 0.1689], ["Si", 0.0, 0.8333, 0.1689], ["Si", 0.0, 0.3333, 0.1689], ["C", 1.0, 0.5, 0.1828], ["C", 0.1667, 0.8333, 0.1828], ["C", 0.0, 0.0, 0.1828], ["C", 0.1667, 0.3333, 0.1828], ["C", 0.3333, 0.6667, 0.1828], ["C", 0.3333, 0.1667, 0.1828], ["C", 0.5, 0.5, 0.1828], ["C", 0.6667, 0.8333, 0.1828], ["C", 0.5, 1.0, 0.1828], ["C", 0.6667, 0.3333, 0.1828], ["C", 0.8333, 0.6667, 0.1828], ["C", 0.8333, 0.1667, 0.1828], ["Si", 1.0, 0.5, 0.2252], ["Si", 0.1667, 0.8333, 0.2252], ["Si", 0.0, 0.0, 0.2252], ["Si", 0.1667, 0.3333, 0.2252], ["Si", 0.3333, 0.6667, 0.2252], ["Si", 0.3333, 0.1667, 0.2252], ["Si", 0.5, 0.5, 0.2252], ["Si", 0.6667, 0.8333, 0.2252], ["Si", 0.5, 1.0, 0.2252], ["Si", 0.6667, 0.3333, 0.2252], ["Si", 0.8333, 0.6667, 0.2252], ["Si", 0.8333, 0.1667, 0.2252], ["C", 0.1667, 0.6667, 0.2393], ["C", 0.3333, 0.0, 0.2393], ["C", 0.1667, 0.1667, 0.2393], ["C", 0.3333, 0.5, 0.2393], ["C", 0.5, 0.8333, 0.2393], ["C", 0.5, 0.3333, 0.2393], ["C", 0.6667, 0.6667, 0.2393], ["C", 0.8333, 0.0, 0.2393], ["C", 0.6667, 0.1667, 0.2393], ["C", 0.8333, 0.5, 0.2393], ["C", 0.0, 0.8333, 0.2393], ["C", 0.0, 0.3333, 0.2393], ["H", 0.1667, 0.6667, 0.2632], ["H", 0.3333, 0.0, 0.2632], ["H", 0.1667, 0.1667, 0.2632], ["H", 0.3333, 0.5, 0.2632], ["H", 0.5, 0.8333, 0.2632], ["H", 0.5, 0.3333, 0.2632], ["H", 0.6667, 0.6667, 0.2632], ["H", 0.8333, 0.0, 0.2632], ["H", 0.6667, 0.1667, 0.2632], ["H", 0.8333, 0.5, 0.2632], ["H", 0.0, 0.8333, 0.2632], ["H", 0.0, 0.3333, 0.2632], ["O", 0.8522, 0.7249, 0.9062], ["Zr", 0.6858, 0.703, 0.9318], ["O", 0.253, 0.5691, 0.9017], ["O", 0.0908, 0.3582, 0.7004], ["Zr", 0.3259, 0.4893, 0.867], ["O", 0.8427, 0.6937, 0.9627], ["O", 0.515, 0.5298, 0.963], ["Zr", 0.0303, 0.9176, 0.8071], ["O", 0.6719, 0.8343, 0.6486], ["O", 0.0043, 0.0218, 0.6496], ["O", 0.9933, 0.8568, 0.8517], ["O", 0.8104, 0.0771, 0.7053], ["Er", 0.8391, 0.9576, 0.8598], ["O", 0.1753, 0.8389, 0.965], ["Zr", 0.2923, 0.7724, 0.8844], ["O", 0.5071, 0.9372, 0.7106], ["O", 0.3328, 0.6744, 0.8479], ["Zr", 0.4303, 0.7048, 0.7423], ["O", 0.6653, 0.1677, 0.9159], ["O", 0.6662, 0.5082, 0.7008], ["O", 0.7748, 0.1244, 0.8527], ["O", 0.8241, 0.1615, 0.9618], ["Zr", 0.9377, 0.659, 0.8714], ["Zr", 0.9292, 0.3344, 0.8651], ["O", 0.5072, 0.0057, 0.9648], ["O", 0.0914, 0.7557, 0.8031], ["O", 0.3324, 0.6596, 0.964], ["Zr", 0.4105, 0.0319, 0.7406], ["O", 0.6678, 0.3362, 0.6512], ["O", 0.5573, 0.2462, 0.8275], ["O", 0.103, 0.5204, 0.7857], ["Zr", 0.6435, 0.9871, 0.9324], ["O", 0.6252, 0.6894, 0.7568], ["O", 0.965, 0.2719, 0.908], ["O", 0.3275, 0.3386, 0.6978], ["O", 0.823, 0.3423, 0.7033], ["Zr", 0.2905, 0.5041, 0.6829], ["O", 0.9872, 0.0901, 0.8096], ["O", 0.0494, 0.1008, 0.8792], ["O", 0.5771, 0.4722, 0.796], ["O", 0.8414, 0.823, 0.7064], ["Er", 0.4403, 0.1242, 0.93], ["O", 0.4173, 0.6719, 0.7898], ["O", 0.3426, 0.8304, 0.7607], ["O", 0.8455, 0.4383, 0.8929], ["O", 0.1228, 0.3678, 0.8471], ["O", 0.5076, 0.9999, 0.6513], ["Zr", 0.6526, 0.5148, 0.7497], ["Zr", 0.9973, 0.1606, 0.6792], ["O", 0.7034, 0.0317, 0.7778], ["Zr", 0.5889, 0.661, 0.8067], ["O", 0.737, 0.8959, 0.9072], ["Zr", 0.6498, 0.1156, 0.8107], ["Zr", 0.0451, 0.8378, 0.9346], ["O", 0.1653, 0.3367, 0.649], ["O", 0.3508, 0.1783, 0.6488], ["O", 0.2862, 0.4967, 0.7395], ["O", 0.3522, 0.3137, 0.8453], ["Zr", 0.6758, 0.133, 0.6861], ["O", 0.6727, 0.333, 0.9617], ["Zr", 0.86, 0.516, 0.6798], ["Er", 0.0426, 0.4745, 0.7353], ["O", 0.188, 0.0293, 0.9141], ["Zr", 0.0372, 0.8698, 0.7223], ["O", 0.1843, 0.8347, 0.6492], ["Zr", 0.6805, 0.7033, 0.6789], ["Zr", 0.2474, 0.0996, 0.8666], ["O", 0.4984, 0.6585, 0.701], ["Zr", 0.3332, 0.5102, 0.9373], ["Zr", 0.2296, 0.2735, 0.7399], ["O", 0.2424, 0.926, 0.7081], ["O", 0.9881, 0.4903, 0.9628], ["O", 0.5099, 0.5878, 0.9077], ["O", 0.8318, 0.1689, 0.6504], ["O", 0.5231, 0.1829, 0.7047], ["O", 0.4683, 0.9347, 0.8195], ["O", 0.3406, 0.1813, 0.964], ["O", 0.6622, 0.8365, 0.9635], ["O", 0.4503, 0.895, 0.9113], ["Zr", 0.0856, 0.1734, 0.9224], ["O", 0.2617, 0.0915, 0.7565], ["O", 0.2504, 0.6576, 0.7057], ["Zr", 0.5676, 0.3907, 0.8555], ["O", 0.7824, 0.5397, 0.8401], ["O", 0.78, 0.8231, 0.8166], ["O", 0.0364, 0.5646, 0.8498], ["O", 0.5008, 0.504, 0.6508], ["O", 0.0078, 0.0045, 0.9597], ["Zr", 0.9309, 0.5336, 0.8051], ["Zr", 0.8408, 0.3452, 0.934], ["O", 0.0696, 0.0868, 0.7155], ["O", 0.2356, 0.0667, 0.8186], ["O", 0.4594, 0.3465, 0.7476], ["O", 0.9837, 0.6541, 0.7121], ["O", 0.1005, 0.7301, 0.9047], ["O", 0.2599, 0.3182, 0.7866], ["O", 0.829, 0.5059, 0.7655], ["O", 0.8183, 0.656, 0.6501], ["O", 0.9941, 0.5094, 0.6492], ["O", 0.9619, 0.8758, 0.7628], ["Er", 0.8533, 0.0134, 0.7507], ["O", 0.1702, 0.3323, 0.9618], ["Zr", 0.4841, 0.3157, 0.6791], ["Zr", 0.2966, 0.7589, 0.8066], ["Zr", 0.405, 0.2403, 0.794], ["O", 0.8746, 0.3225, 0.8153], ["O", 0.2653, 0.333, 0.9059], ["O", 0.3307, 0.6678, 0.6497], ["O", 0.2853, 0.9349, 0.8647], ["Zr", 0.3261, 0.8374, 0.679], ["O", 0.5301, 0.1565, 0.7752], ["Zr", 0.0743, 0.3027, 0.8015], ["O", 0.0202, 0.2524, 0.7565], ["O", 0.4603, 0.2366, 0.8872], ["O", 0.5347, 0.5772, 0.8491]]}, "structure_after_r2scan": {"lattice_angstrom": [[9.228, 5.328, 0.0], [-9.228, 5.328, 0.0], [0.0, 0.0, 44.725]], "sites_fractional": [["Si", 0.9999, 0.5003, 0.6129], ["Si", 0.1678, 0.8322, 0.6131], ["Si", 0.0009, 0.0015, 0.6134], ["Si", 0.1659, 0.3316, 0.6124], ["Si", 0.3321, 0.6653, 0.6124], ["Si", 0.3341, 0.1657, 0.6125], ["Si", 0.499, 0.4993, 0.6132], ["Si", 0.6673, 0.8336, 0.6124], ["Si", 0.5, 0.9987, 0.6139], ["Si", 0.6666, 0.3328, 0.6134], ["Si", 0.8312, 0.6643, 0.613], ["Si", 0.8327, 0.1657, 0.6133], ["C", 0.1664, 0.6655, 0.5985], ["C", 0.3344, 0.9992, 0.5991], ["C", 0.1676, 0.1661, 0.5987], ["C", 0.3331, 0.4992, 0.5991], ["C", 0.4995, 0.8329, 0.5992], ["C", 0.5012, 0.3341, 0.5991], ["C", 0.6657, 0.6656, 0.5989], ["C", 0.8337, 0.0005, 0.5989], ["C", 0.6661, 0.1659, 0.5999], ["C", 0.8323, 0.4988, 0.5989], ["C", 0.9995, 0.8326, 0.6001], ["C", 0.9989, 0.3323, 0.5992], ["Si", 0.1665, 0.6663, 0.5565], ["Si", 0.3337, 0.9997, 0.5567], ["Si", 0.1667, 0.1664, 0.5566], ["Si", 0.3334, 0.4998, 0.5566], ["Si", 0.4997, 0.8334, 0.5567], ["Si", 0.5005, 0.3338, 0.5567], ["Si", 0.6663, 0.6661, 0.5566], ["Si", 0.8335, 0.0003, 0.5567], ["Si", 0.6664, 0.1664, 0.5569], ["Si", 0.8329, 0.4996, 0.5566], ["Si", 0.9998, 0.8332, 0.5571], ["Si", 0.9995, 0.333, 0.5567], ["C", 0.1667, 0.5, 0.5425], ["C", 0.3333, 0.8333, 0.5425], ["C", 0.1667, 1.0, 0.5425], ["C", 0.3333, 0.3333, 0.5425], ["C", 0.5, 0.6667, 0.5425], ["C", 0.5, 0.1667, 0.5425], ["C", 0.6667, 0.5, 0.5425], ["C", 0.8333, 0.8333, 0.5425], ["C", 0.6667, 1.0, 0.5425], ["C", 0.8333, 0.3333, 0.5425], ["C", 0.0, 0.6667, 0.5425], ["C", 0.0, 0.1667, 0.5425], ["Si", 0.1667, 0.5, 0.5001], ["Si", 0.3333, 0.8333, 0.5001], ["Si", 0.1667, 1.0, 0.5001], ["Si", 0.3333, 0.3333, 0.5001], ["Si", 0.5, 0.6667, 0.5001], ["Si", 0.5, 0.1667, 0.5001], ["Si", 0.6667, 0.5, 0.5001], ["Si", 0.8333, 0.8333, 0.5001], ["Si", 0.6667, 1.0, 0.5001], ["Si", 0.8333, 0.3333, 0.5001], ["Si", 0.0, 0.6667, 0.5001], ["Si", 0.0, 0.1667, 0.5001], ["C", 0.1667, 0.6667, 0.486], ["C", 0.3333, 0.0, 0.486], ["C", 0.1667, 0.1667, 0.486], ["C", 0.3333, 0.5, 0.486], ["C", 0.5, 0.8333, 0.486], ["C", 0.5, 0.3333, 0.486], ["C", 0.6667, 0.6667, 0.486], ["C", 0.8333, 0.0, 0.486], ["C", 0.6667, 0.1667, 0.486], ["C", 0.8333, 0.5, 0.486], ["C", 0.0, 0.8333, 0.486], ["C", 0.0, 0.3333, 0.486], ["Si", 0.1667, 0.6667, 0.4438], ["Si", 0.3333, 0.0, 0.4438], ["Si", 0.1667, 0.1667, 0.4438], ["Si", 0.3333, 0.5, 0.4438], ["Si", 0.5, 0.8333, 0.4438], ["Si", 0.5, 0.3333, 0.4438], ["Si", 0.6667, 0.6667, 0.4438], ["Si", 0.8333, 0.0, 0.4438], ["Si", 0.6667, 0.1667, 0.4438], ["Si", 0.8333, 0.5, 0.4438], ["Si", 0.0, 0.8333, 0.4438], ["Si", 0.0, 0.3333, 0.4438], ["C", 1.0, 0.5, 0.4299], ["C", 0.1667, 0.8333, 0.4299], ["C", 0.0, 0.0, 0.4299], ["C", 0.1667, 0.3333, 0.4299], ["C", 0.3333, 0.6667, 0.4299], ["C", 0.3333, 0.1667, 0.4299], ["C", 0.5, 0.5, 0.4299], ["C", 0.6667, 0.8333, 0.4299], ["C", 0.5, 1.0, 0.4299], ["C", 0.6667, 0.3333, 0.4299], ["C", 0.8333, 0.6667, 0.4299], ["C", 0.8333, 0.1667, 0.4299], ["Si", 1.0, 0.5, 0.3875], ["Si", 0.1667, 0.8333, 0.3875], ["Si", 0.0, 0.0, 0.3875], ["Si", 0.1667, 0.3333, 0.3875], ["Si", 0.3333, 0.6667, 0.3875], ["Si", 0.3333, 0.1667, 0.3875], ["Si", 0.5, 0.5, 0.3875], ["Si", 0.6667, 0.8333, 0.3875], ["Si", 0.5, 1.0, 0.3875], ["Si", 0.6667, 0.3333, 0.3875], ["Si", 0.8333, 0.6667, 0.3875], ["Si", 0.8333, 0.1667, 0.3875], ["C", 0.1667, 0.6667, 0.3734], ["C", 0.3333, 0.0, 0.3734], ["C", 0.1667, 0.1667, 0.3734], ["C", 0.3333, 0.5, 0.3734], ["C", 0.5, 0.8333, 0.3734], ["C", 0.5, 0.3333, 0.3734], ["C", 0.6667, 0.6667, 0.3734], ["C", 0.8333, 0.0, 0.3734], ["C", 0.6667, 0.1667, 0.3734], ["C", 0.8333, 0.5, 0.3734], ["C", 0.0, 0.8333, 0.3734], ["C", 0.0, 0.3333, 0.3734], ["H", 0.1667, 0.6667, 0.3495], ["H", 0.3333, 0.0, 0.3495], ["H", 0.1667, 0.1667, 0.3495], ["H", 0.3333, 0.5, 0.3495], ["H", 0.5, 0.8333, 0.3495], ["H", 0.5, 0.3333, 0.3495], ["H", 0.6667, 0.6667, 0.3495], ["H", 0.8333, 0.0, 0.3495], ["H", 0.6667, 0.1667, 0.3495], ["H", 0.8333, 0.5, 0.3495], ["H", 0.0, 0.8333, 0.3495], ["H", 0.0, 0.3333, 0.3495], ["Si", 0.9978, 0.4989, 0.9989], ["Si", 0.1696, 0.8343, 0.0011], ["Si", 0.0006, 0.0003, 0.9979], ["Si", 0.1642, 0.33, 0.9995], ["Si", 0.3317, 0.6651, 0.9998], ["Si", 0.3347, 0.169, 0.9993], ["Si", 0.502, 0.5027, 0.0002], ["Si", 0.6641, 0.8326, 0.0008], ["Si", 0.4989, 0.0005, 0.0012], ["Si", 0.6665, 0.3342, 0.9989], ["Si", 0.8345, 0.6698, 0.0], ["Si", 0.8298, 0.1645, 0.9991], ["C", 0.1653, 0.6649, 0.0136], ["C", 0.3337, 0.0019, 0.0145], ["C", 0.1652, 0.1653, 0.0132], ["C", 0.3318, 0.4977, 0.0136], ["C", 0.4982, 0.8323, 0.0142], ["C", 0.5014, 0.3357, 0.0134], ["C", 0.6676, 0.6682, 0.0142], ["C", 0.8336, 0.9997, 0.0128], ["C", 0.6668, 0.1679, 0.014], ["C", 0.833, 0.5018, 0.0133], ["C", 0.0013, 0.8355, 0.0136], ["C", 0.9982, 0.3317, 0.0129], ["Si", 0.1662, 0.6659, 0.056], ["Si", 0.3334, 0.0006, 0.0564], ["Si", 0.166, 0.166, 0.0558], ["Si", 0.3328, 0.499, 0.056], ["Si", 0.4994, 0.8329, 0.0564], ["Si", 0.5004, 0.3338, 0.0559], ["Si", 0.6668, 0.6667, 0.0564], ["Si", 0.8338, 0.0002, 0.0558], ["Si", 0.6669, 0.1672, 0.0561], ["Si", 0.8331, 0.5003, 0.0558], ["Si", 0.0001, 0.8341, 0.056], ["Si", 0.9995, 0.3328, 0.0557], ["C", 0.1667, 0.5, 0.0702], ["C", 0.3333, 0.8333, 0.0702], ["C", 0.1667, 1.0, 0.0702], ["C", 0.3333, 0.3333, 0.0702], ["C", 0.5, 0.6667, 0.0702], ["C", 0.5, 0.1667, 0.0702], ["C", 0.6667, 0.5, 0.0702], ["C", 0.8333, 0.8333, 0.0702], ["C", 0.6667, 1.0, 0.0702], ["C", 0.8333, 0.3333, 0.0702], ["C", 0.0, 0.6667, 0.0702], ["C", 0.0, 0.1667, 0.0702], ["Si", 0.1667, 0.5, 0.1126], ["Si", 0.3333, 0.8333, 0.1126], ["Si", 0.1667, 1.0, 0.1126], ["Si", 0.3333, 0.3333, 0.1126], ["Si", 0.5, 0.6667, 0.1126], ["Si", 0.5, 0.1667, 0.1126], ["Si", 0.6667, 0.5, 0.1126], ["Si", 0.8333, 0.8333, 0.1126], ["Si", 0.6667, 1.0, 0.1126], ["Si", 0.8333, 0.3333, 0.1126], ["Si", 0.0, 0.6667, 0.1126], ["Si", 0.0, 0.1667, 0.1126], ["C", 0.1667, 0.6667, 0.1267], ["C", 0.3333, 0.0, 0.1267], ["C", 0.1667, 0.1667, 0.1267], ["C", 0.3333, 0.5, 0.1267], ["C", 0.5, 0.8333, 0.1267], ["C", 0.5, 0.3333, 0.1267], ["C", 0.6667, 0.6667, 0.1267], ["C", 0.8333, 0.0, 0.1267], ["C", 0.6667, 0.1667, 0.1267], ["C", 0.8333, 0.5, 0.1267], ["C", 0.0, 0.8333, 0.1267], ["C", 0.0, 0.3333, 0.1267], ["Si", 0.1667, 0.6667, 0.1689], ["Si", 0.3333, 0.0, 0.1689], ["Si", 0.1667, 0.1667, 0.1689], ["Si", 0.3333, 0.5, 0.1689], ["Si", 0.5, 0.8333, 0.1689], ["Si", 0.5, 0.3333, 0.1689], ["Si", 0.6667, 0.6667, 0.1689], ["Si", 0.8333, 0.0, 0.1689], ["Si", 0.6667, 0.1667, 0.1689], ["Si", 0.8333, 0.5, 0.1689], ["Si", 0.0, 0.8333, 0.1689], ["Si", 0.0, 0.3333, 0.1689], ["C", 1.0, 0.5, 0.1828], ["C", 0.1667, 0.8333, 0.1828], ["C", 0.0, 0.0, 0.1828], ["C", 0.1667, 0.3333, 0.1828], ["C", 0.3333, 0.6667, 0.1828], ["C", 0.3333, 0.1667, 0.1828], ["C", 0.5, 0.5, 0.1828], ["C", 0.6667, 0.8333, 0.1828], ["C", 0.5, 1.0, 0.1828], ["C", 0.6667, 0.3333, 0.1828], ["C", 0.8333, 0.6667, 0.1828], ["C", 0.8333, 0.1667, 0.1828], ["Si", 1.0, 0.5, 0.2252], ["Si", 0.1667, 0.8333, 0.2252], ["Si", 0.0, 0.0, 0.2252], ["Si", 0.1667, 0.3333, 0.2252], ["Si", 0.3333, 0.6667, 0.2252], ["Si", 0.3333, 0.1667, 0.2252], ["Si", 0.5, 0.5, 0.2252], ["Si", 0.6667, 0.8333, 0.2252], ["Si", 0.5, 1.0, 0.2252], ["Si", 0.6667, 0.3333, 0.2252], ["Si", 0.8333, 0.6667, 0.2252], ["Si", 0.8333, 0.1667, 0.2252], ["C", 0.1667, 0.6667, 0.2393], ["C", 0.3333, 0.0, 0.2393], ["C", 0.1667, 0.1667, 0.2393], ["C", 0.3333, 0.5, 0.2393], ["C", 0.5, 0.8333, 0.2393], ["C", 0.5, 0.3333, 0.2393], ["C", 0.6667, 0.6667, 0.2393], ["C", 0.8333, 0.0, 0.2393], ["C", 0.6667, 0.1667, 0.2393], ["C", 0.8333, 0.5, 0.2393], ["C", 0.0, 0.8333, 0.2393], ["C", 0.0, 0.3333, 0.2393], ["H", 0.1667, 0.6667, 0.2632], ["H", 0.3333, 0.0, 0.2632], ["H", 0.1667, 0.1667, 0.2632], ["H", 0.3333, 0.5, 0.2632], ["H", 0.5, 0.8333, 0.2632], ["H", 0.5, 0.3333, 0.2632], ["H", 0.6667, 0.6667, 0.2632], ["H", 0.8333, 0.0, 0.2632], ["H", 0.6667, 0.1667, 0.2632], ["H", 0.8333, 0.5, 0.2632], ["H", 0.0, 0.8333, 0.2632], ["H", 0.0, 0.3333, 0.2632], ["O", 0.8397, 0.7109, 0.9059], ["Zr", 0.676, 0.6914, 0.9323], ["O", 0.2493, 0.5611, 0.9016], ["O", 0.0929, 0.3485, 0.7011], ["Zr", 0.3138, 0.4763, 0.8665], ["O", 0.8385, 0.6892, 0.9629], ["O", 0.5103, 0.5236, 0.9631], ["Zr", 0.0136, 0.9021, 0.8069], ["O", 0.6704, 0.83, 0.6488], ["O", 0.0024, 0.0168, 0.6497], ["O", 0.9808, 0.8445, 0.8521], ["O", 0.8059, 0.0667, 0.706], ["Er", 0.8224, 0.9343, 0.8624], ["O", 0.172, 0.8366, 0.9645], ["Zr", 0.2822, 0.761, 0.8847], ["O", 0.4992, 0.925, 0.7108], ["O", 0.3182, 0.6609, 0.8477], ["Zr", 0.4291, 0.6994, 0.7422], ["O", 0.6529, 0.1582, 0.9166], ["O", 0.6628, 0.4996, 0.7008], ["O", 0.7685, 0.1043, 0.8521], ["O", 0.8183, 0.1558, 0.9617], ["Zr", 0.925, 0.6437, 0.8713], ["Zr", 0.9156, 0.3158, 0.8648], ["O", 0.5002, 0.0002, 0.9648], ["O", 0.0781, 0.7412, 0.8035], ["O", 0.3303, 0.6529, 0.9635], ["Zr", 0.4037, 0.0215, 0.7406], ["O", 0.6658, 0.3323, 0.6512], ["O", 0.5453, 0.2294, 0.8281], ["O", 0.0944, 0.5092, 0.7855], ["Zr", 0.6333, 0.9793, 0.9331], ["O", 0.6174, 0.6758, 0.757], ["O", 0.9542, 0.2621, 0.9078], ["O", 0.328, 0.3339, 0.6977], ["O", 0.8237, 0.3344, 0.7028], ["Zr", 0.2898, 0.4976, 0.6822], ["O", 0.9732, 0.0765, 0.8009], ["O", 0.0319, 0.0846, 0.8796], ["O", 0.5653, 0.4574, 0.7957], ["O", 0.8411, 0.8133, 0.7049], ["Er", 0.4228, 0.1034, 0.9293], ["O", 0.4128, 0.6642, 0.7899], ["O", 0.3336, 0.8192, 0.7607], ["O", 0.8276, 0.4218, 0.892], ["O", 0.1106, 0.3503, 0.8464], ["O", 0.5039, 0.9943, 0.6514], ["Zr", 0.6433, 0.5009, 0.7496], ["Zr", 0.9929, 0.1524, 0.6793], ["O", 0.6875, 0.0151, 0.7761], ["Zr", 0.5812, 0.6485, 0.8064], ["O", 0.7212, 0.8818, 0.9073], ["Zr", 0.6383, 0.1, 0.8097], ["Zr", 0.0347, 0.8255, 0.9349], ["O", 0.1627, 0.3315, 0.6491], ["O", 0.3485, 0.1735, 0.6487], ["O", 0.2826, 0.4917, 0.74], ["O", 0.3422, 0.2992, 0.8452], ["Zr", 0.6731, 0.1228, 0.6865], ["O", 0.673, 0.3325, 0.9622], ["Zr", 0.8582, 0.5095, 0.6798], ["Er", 0.0441, 0.4678, 0.7344], ["O", 0.1757, 0.0181, 0.9142], ["Zr", 0.0316, 0.8605, 0.7226], ["O", 0.1808, 0.8298, 0.6492], ["Zr", 0.677, 0.696, 0.6783], ["Zr", 0.2318, 0.0848, 0.8667], ["O", 0.4958, 0.6512, 0.701], ["Zr", 0.3269, 0.4997, 0.9373], ["Zr", 0.2256, 0.2694, 0.7393], ["O", 0.2376, 0.9174, 0.7081], ["O", 0.9831, 0.485, 0.9624], ["O", 0.5025, 0.5743, 0.9076], ["O", 0.8296, 0.1624, 0.6508], ["O", 0.5213, 0.1741, 0.7048], ["O", 0.4574, 0.9216, 0.8195], ["O", 0.3401, 0.1752, 0.9634], ["O", 0.6585, 0.8312, 0.9636], ["O", 0.4378, 0.8886, 0.9117], ["Zr", 0.0742, 0.1632, 0.9228], ["O", 0.2531, 0.0776, 0.7569], ["O", 0.2443, 0.6468, 0.7051], ["Zr", 0.5561, 0.3744, 0.8558], ["O", 0.7712, 0.5282, 0.8393], ["O", 0.77, 0.8133, 0.8181], ["O", 0.0217, 0.546, 0.85], ["O", 0.4973, 0.4988, 0.6509], ["O", 0.003, 0.9986, 0.9599], ["Zr", 0.9194, 0.5191, 0.805], ["Zr", 0.8306, 0.338, 0.9343], ["O", 0.0645, 0.0795, 0.7163], ["O", 0.2169, 0.0551, 0.8188], ["O", 0.4494, 0.3312, 0.7474], ["O", 0.9813, 0.6432, 0.7127], ["O", 0.0886, 0.7164, 0.9047], ["O", 0.2508, 0.3081, 0.7862], ["O", 0.8169, 0.4923, 0.7659], ["O", 0.8158, 0.6493, 0.65], ["O", 0.9929, 0.5046, 0.6493], ["O", 0.9482, 0.8583, 0.7625], ["Er", 0.8583, 0.0151, 0.7529], ["O", 0.1646, 0.3246, 0.9618], ["Zr", 0.4824, 0.3072, 0.679], ["Zr", 0.2861, 0.7456, 0.806], ["Zr", 0.3915, 0.226, 0.7942], ["O", 0.8631, 0.3066, 0.8147], ["O", 0.2517, 0.322, 0.9056], ["O", 0.3291, 0.6631, 0.6496], ["O", 0.2711, 0.9215, 0.865], ["Zr", 0.321, 0.8289, 0.6787], ["O", 0.5202, 0.1452, 0.7755], ["Zr", 0.0648, 0.2942, 0.8002], ["O", 0.0118, 0.253, 0.7553], ["O", 0.445, 0.2209, 0.8876], ["O", 0.5211, 0.5631, 0.8486]]}, "definitions": "The barrier for holes is the channel's valence edge less the insulator's, and that for electrons is the insulator's conduction edge less the channel's. By our own rule, the glass's valence edge passes over one filled level for every 20 anions, which in oxides usually puts it 0.2 to 0.7 eV under the highest, and with nitrogen can put it further. Its conduction edge passes over up to as many empty levels that are spread over fewer than ten atoms.", "run_times": ["r²SCAN and HSE06 on the channel's crystal in our DFT code (8 atoms): 8 s on 16 vCPUs (Intel Xeon).", "melt, quench and vibrations of the glass with PET-MAD, 6 runs (103 atoms): 2,285 to 2,476 s each on 4 vCPUs (AMD EPYC).", "r²SCAN relaxation of the glass in our DFT code, 6 runs (103 atoms): 302 to 1,000 s each on 16 vCPUs (AMD EPYC, Intel Xeon).", "levels of the glass in our DFT code, once with HSE06 and twice with dielectric-dependent PBE0, 6 runs (103 atoms): 288 to 442 s each on 16 vCPUs (AMD EPYC, Intel Xeon).", "melt and quench of the insulator on the channel with PET-MAD, 10 runs (283 atoms): 792 to 1,653 s each on 16 vCPUs (AMD EPYC, Intel Xeon).", "r²SCAN relaxation of the stack in our DFT code, 10 runs (379 atoms): 238 to 551 s each on 16 vCPUs (AMD EPYC)."]}